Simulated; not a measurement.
{"formula": "In2TeS2", "space_group": "I4_1md", "property": "core-level shift in X-ray photoemission", "of": {"line": "S 2p", "reference": "2H-TaS₂, in space group 194"}, "method": {"name": "r²SCAN without spin–orbit coupling, with a core electron taken out of one atom in a supercell of 40 atoms, and the valence electrons relaxed (ΔSCF). Our own script subtracts the reference crystal's result", "program": "VASP 6.6.1, with our DFT code and pydefect 0.10.1 for a charged supercell's images", "known_error": "In our tests on 31 lines of mostly covalent crystals with a gap and no oxygen or halogen, it missed the measured shifts by 0.3 eV on average, usually too high, and by about 0.9 in diamond, AlN and ZnS, while in ionic oxides most shifts were about 1 eV too high."}, "notes": ["The hole leaves the supercell charged. The screening part includes a correction of +0.34 eV for its periodic images, with the electrons' permittivity of 5.3 to 5.6 that our DFT code gives in r²SCAN.", "Counted from the valence band's top, as the known error's measurements of such crystals are too, a shift tells as much of that top as of the atom's charge. Counted from the Fermi level, as most spectra are, the line would lie higher by up to that top's real distance from the conduction band. The top is r²SCAN's, whose error differs between kinds of state, so a small shift between two crystals with unlike tops may be the functional's.", "If the valence band's top is mainly of the p states of Te, spin–orbit coupling would raise it, and the shift with it, by tenths of an eV.", "A positive shift is a higher binding energy than the reference's. The initial-state part is from the level's depth in the ground state, and the screening part is positive where the hole is screened less well than in the reference. Satellites, vibrations and surfaces are left out.", "The level's depth is from the crystal's own cell, and the screening part from two runs of the supercell with the same settings, with the hole and without. There the hole's atom is a species of its own, and the others may have softer PAW files.", "The reference was calculated at its measured structure.", "The remaining notes are on the crystal's structure and ground state.", "The gap in r²SCAN+rVV10 is typically 20 to 30% too narrow, by our tests."], "structure": {"cell": {"a": 7.53, "c": 10.926}, "sites": [["In", "8b", 0, 0.2286, 0], ["Te", "4a", 0, 0, 0.5843], ["S", "8b", 0, 0.2555, 0.2255]], "relaxed_in": "r²SCAN+rVV10", "starting_structure": "a calculated one, made by putting other elements into a structure from the Materials Project or the Crystallography Open Database and relaxing it with the learned potential PET-OMat"}, "values": {"binding_energy_from_the_valence_band_top_eV": 160.9, "binding_energy_shift_eV": 0.09, "initial_state_part_eV": -0.4, "screening_part_eV": 0.5, "counted_from": "the valence band's top", "reference_counted_from": "the Fermi level"}, "ground_state": {"method": "r²SCAN+rVV10", "program": "our DFT code", "energy_above_hull_meV_per_atom": 35, "magnetic_order": "none"}, "run_times": {"this_property": ["Our DFT code, r²SCAN DFPT permittivity and Born charges with their ground state (10 atoms, 75 k-points, further k-points of its own for the field's response): 29 s on 16 vCPUs (AMD EPYC).", "pydefect, image-charge correction: 3 s on 4 vCPUs (AMD EPYC).", "Its runs, timed or not, include those on its reference."]}}